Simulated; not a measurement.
{"formula": "BaCrSn2Cl8", "space_group": "P-1", "property": "band gap", "method": {"name": "HSE06, without phonons or spin–orbit coupling, but for the values that name the coupling", "program": "dft", "known_error": "In our tests on 44 magnetic insulators of 3d metals, HSE06 missed the measured gap, mostly an edge of absorption, by 0.7 eV on average, and was usually too wide."}, "notes": ["Whether the gap is direct is judged in the zone of the magnetic cell, which is twice as large as the crystal's primitive cell and folds its bands.", "Excitations within a partly filled d shell can absorb light far below this gap.", "That is with the moments along c, and is only an estimate, since a magnet's band edges may be other states in the two methods.", "The remaining notes are on the crystal's structure and ground state.", "r²SCAN+U+rVV10 can choose the wrong magnetic order, or give one to a crystal that really has none."], "values": {"band_gap_eV": 3.16, "gap_type": "indirect, but nearly direct", "least_direct_gap_eV": 3.19, "band_gap_with_spin_orbit_eV": 3.16, "sizes_of_the_largest_moments_within_atomic_spheres_μB": {"Cr": 3.48}}, "structure": {"cell": {"a": 6.005, "b": 6.672, "c": 8.773, "alpha": 88.85, "beta": 88.88, "gamma": 86.81}, "sites": [["Ba", "1a", 0, 0, 0], ["Cr", "1b", 0, 0, 0.5], ["Sn", "2i", 0.5287, 0.4964, 0.7258], ["Cl", "2i", 0.216, 0.8309, 0.7004], ["Cl", "2i", 0.2601, 0.8989, 0.2989], ["Cl", "2i", 0.2502, 0.3452, 0.5494], ["Cl", "2i", 0.2768, 0.3569, 0.9548]], "relaxed_in": "r²SCAN+U+rVV10 (U = 1 eV on Cr)", "starting_structure": "a calculated one from the Alexandria database"}, "ground_state": {"method": "r²SCAN+U+rVV10", "program": "dft", "energy_above_hull_meV_per_atom": 84, "band_gap_eV": 1.72, "band_gap_with_spin_orbit_eV": 1.72, "magnetic_order": "antiferromagnetic"}, "notes_on_the_results": {"notes": ["Spin–orbit coupling doesn't change the gap in r²SCAN+U+rVV10 on this structure, and so is taken not to change HSE06's."]}, "run_times": {"this_property": ["HSE06 single point with band energies (24 atoms, 12 k-points, bands at 6 k-points, spin-polarised): 36 s on 32 vCPUs (AMD EPYC)."]}}